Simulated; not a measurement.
{"formula": "BaMg3Ag", "space_group": "P6_3/mmc", "property": "plasma frequency and Fermi velocity", "method": {"name": "r²SCAN", "program": "The DFT code and BoltzTraP2 26.3.1", "known_error": "In our tests on 28 metals, its plasma frequencies missed the measured ones by 13% in the median and were mostly too high, most of all in the magnets Fe and FeSn, at 1.7 and 2.6 times the measured."}, "notes": ["BoltzTraP2 interpolated the bands from 1040 irreducible k-points. The sums over the Fermi surface are at 300 K, without spin–orbit coupling. The plasma frequency is Drude's, unscreened. All electrons are taken to have one mean free path λ, which isn't calculated. Correlations that make electrons heavier are left out."], "values": {"plasma_frequency_eV": 3.88, "rms_fermi_velocity_1e5_m_per_s": 4.58, "resistivity_times_mean_free_path_1e-16_ohm_m2": 16.9, "lowest_plasma_frequency_eV": 3.76, "highest_plasma_frequency_eV": 4.09, "resistivity_times_mean_free_path_along_best_axis_1e-16_ohm_m2": 16.3, "resistivity_times_mean_free_path_along_worst_axis_1e-16_ohm_m2": 18.2}, "structure": {"cell": {"a": 7.27, "c": 6.185}, "sites": [["Ba", "2c", "1/3", "2/3", 0.25], ["Mg", "6h", 0.8181, 0.6362, 0.25], ["Ag", "2a", 0, 0, 0]], "relaxed_in": "r²SCAN", "starting_structure": "a calculated one from the Alexandria database"}, "ground_state": {"method": "r²SCAN", "program": "dft", "energy_above_hull_meV_per_atom": 105, "magnetic_order": "none"}, "notes_on_the_results": {"notes": ["The plasma frequency is 3.76 eV in the ab plane and 4.09 along c, with a root mean square of 3.88. On their own k-mesh, these sums have 0.78 states per eV and atom at the Fermi level.", "The resistivity times λ is 16.3 × 10⁻¹⁶ Ω m² in the ab plane and 18.2 along c, with a harmonic mean of 16.9."]}, "run_times": {"this_property": ["r²SCAN single point with band energies (10 atoms, 252 k-points, bands at 40 k-points): 16 s on 4 vCPUs (Intel Xeon).", "r²SCAN single point with band energies, 8 runs (10 atoms, 252 k-points): from 9 s (bands at 72 k-points) to 48 s (bands at 1,040 k-points) on 16 vCPUs, summing to 2.4 min.", "BoltzTraP2, band interpolation and Boltzmann transport, 5 runs (10 atoms, 6 bands): from 5 s (40 irreducible k-points) to 14 s (1,040 irreducible k-points) on 4 vCPUs (AMD EPYC), summing to 38 s.", "Together these used 42 vCPU-minutes."]}}